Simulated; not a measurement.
{"formula": "KNaIn2Cl8", "space_group": "I-4", "property": "Bader charges", "method": {"name": "r²SCAN+rVV10, with Bader's analysis of the density", "program": "our DFT code", "known_error": "In our tests on over 100 crystals, our DFT code's and VASP's mean charges of an element differed by 0.01 e in the median, and by about 0.3 e at most, in perchlorates, where our DFT code's match a calculation with all the electrons."}, "notes": ["A Bader charge is not an oxidation state: in a salt it's usually smaller, and in an alloy it also counts how the atoms share the space.", "Our own script averages the atoms' charges, and gives any maximum of the density on a bond between two like atoms of a non-metal or metalloid to those atoms.", "The remaining notes are on the crystal's structure and ground state.", "The gap of a halide in r²SCAN+rVV10 is typically 25 to 35% too narrow, by our tests."], "values": {"mean_charges_e": {"K": 0.86, "Na": 0.91, "In": 1.71, "Cl": -0.65}, "mean_basin_volumes_Å3": {"K": 19.7, "Na": 10.3, "In": 15.8, "Cl": 32.6}}, "structure": {"cell": {"a": 6.656, "c": 14.691}, "sites": [["K", "2a", 0, 0, 0], ["Na", "2c", 0, 0.5, 0.25], ["In", "2b", 0, 0, 0.5], ["In", "2d", 0, 0.5, 0.75], ["Cl", "8g", 0.1653, 0.2498, 0.4106], ["Cl", "8g", 0.177, 0.7538, 0.8327]], "relaxed_in": "r²SCAN+rVV10", "starting_structure": "a calculated one from the Alexandria database"}, "ground_state": {"method": "r²SCAN+rVV10", "program": "our DFT code", "energy_above_hull_meV_per_atom": 38, "magnetic_order": "none"}, "run_times": {"this_property": ["Our DFT code, r²SCAN+rVV10 single point with Bader charges (12 atoms, 128 k-points): 62 s on 4 vCPUs (Intel Xeon)."]}}